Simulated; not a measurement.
{"formula": "NaLi2AsSe4", "space_group": "I-42m", "property": "band gap", "method": {"name": "HSE06, without phonons or spin–orbit coupling, but for the values that name the coupling", "program": "dft", "known_error": "In our tests on 150 semiconductors to which it gave 1 to 4 eV, HSE06 missed the measured gap by 0.3 eV on average, and was up to about 1 eV too narrow in ionic ones."}, "notes": ["Coordinates of k are in the reciprocal axes of the conventional cell."], "values": {"band_gap_eV": 1.76, "gap_type": "direct", "valence_top_at": "zone-boundary point k = (0, 0, 1)", "conduction_bottom_at": "zone-boundary point k = (0, 0, 1)", "least_direct_gap_eV": 1.76, "band_gap_with_spin_orbit_eV": 1.73}, "structure": {"cell": {"a": 6.686, "c": 8.504}, "sites": [["Na", "2a", 0, 0, 0], ["Li", "4d", 0, 0.5, 0.25], ["As", "2b", 0, 0, 0.5], ["Se", "8i", 0.2039, 0.2039, 0.3472]], "relaxed_in": "r²SCAN+rVV10", "starting_structure": "a calculated one from the Alexandria database"}, "ground_state": {"method": "r²SCAN+rVV10", "program": "dft", "energy_above_hull_meV_per_atom": 9, "band_gap_eV": 1.13, "magnetic_order": "none"}, "notes_on_the_results": {"notes": ["The gap with spin–orbit coupling is HSE06's, less the 0.03 eV that the coupling takes from the gap in r²SCAN on this structure."]}, "run_times": {"this_property": ["HSE06 single point with band energies (8 atoms, 5×5×5 k-mesh, bands at 4 k-points): 29 s on 16 vCPUs (Intel Xeon).", "r²SCAN single point, 2 runs (8 atoms): 6 s (75 k-points) and 10 s (192 k-points) on 4 vCPUs (Intel Xeon).", "r²SCAN single point with band energies, 2 runs (8 atoms, 75 k-points): 9 s (bands at 10 k-points) and 12 s (bands at 59 k-points) on 4 vCPUs (Intel Xeon).", "r²SCAN+SOC single point with band energies (8 atoms, 75 k-points, with a search for the band edges over many further k-points): 33 s on 16 vCPUs (Intel Xeon).", "Together these used 19 vCPU-minutes.", "Of these, the runs added for a study of the band edges with spin–orbit coupling (methods run: r²SCAN, r²SCAN+SOC) used 11 vCPU-minutes.", "A calculation may also rest on runs that weren't added for it."]}}